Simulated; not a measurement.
{"property": "binding energies and charge levels of a defect pair", "host": "silicon", "formula": "Si", "space_group": "Fd-3m", "defect": "Ge on a site of Si next to an interstitial C", "symbol": "Ge_Si–C_i", "method": "The defects' values and the gaps are calculated by DFT, and not measured. The main ones are the hybrid HSE06's, with r²SCAN's beside them where those were obtained. The program is the DFT code, a plane-wave PAW code, at 420 eV, with one mean-value k-point in each supercell. In every functional the cell is held at r²SCAN's lattice, and the host's sites and the distances between them are r²SCAN's. At each charge r²SCAN relaxed many starts in the small cell (sites, bonds made or broken, spins and random moves), and the best of those in the main cell. HSE06 then relaxed the best few at the charges that might be stable, with further starts where a carrier might settle on one atom. In the main cell the lowest states' energies add r²SCAN's change from that k-point to a 2×2×2 mesh. Charged cells have Kumagai and Oba's correction (Phys. Rev. B 89, 195205), by our own code, with the static permittivity. Band edges are the perfect crystal's in the same functional, a hybrid's from a coarse mesh plus r²SCAN's change to a fine one, and they aren't shifted to the measured gap. As a check of the size, r²SCAN's lowest structures were relaxed again in the large cell. There is no spin–orbit coupling, dispersion term or vibrational energy. Each run's spin is collinear and fixed. Open shells with no net spin were tried only on dangling bonds in a covalent crystal, or where some moments had turned over by themselves. Holes on separate anions were mostly tried only with parallel spins, so their net spin is undecided.", "known_error": "Against 60 measured levels of pairs, most of them in Si and none a deep one in an oxide, this method's HSE06 missed by 0.09 eV on average and by at most 0.42, so close levels or spins may be in the wrong order, and 14 of the 60 came out metastable or at or beyond a band's edge. Against 18 measured binding energies HSE06 missed by 0.21 eV on average and by at most 0.74, nearly always binding too strongly. Other functionals' values weren't checked against measurements. Levels in wide-gap oxides and nitrides are probably less sure, since they move with the share of exact exchange. The large cell moved about 95% of r²SCAN's levels and bindings by 0.09 eV or less, though it tends to move a layered host's further. Searching 61 defects again, with three times the random moves, found a lower state in HSE06 for 5 of them, by 0.2 to 0.5 eV, and at 7 of 183 stable charges.", "definitions": "The two parts are nearest neighbours of their kinds of site, and an interstitial lies beside its partner or on an atom beside it. A binding energy is the separate parts' energy less the pair's, so it's positive where they attract. At a fixed charge the parts share it in the cheapest way that their counted states allow, which may leave a hole (h⁺) or an electron (e⁻) to the crystal. At a given Fermi level each has its own stable charge, and electrons come and go at that level. A neutral defect is the lowest of its neutral state and its charged ones with their carriers given to the crystal, at the band's edge or self-trapped. Each charge has the lowest sites, shape and spin that were found for it, so a level may join states on unlike sites. Levels are thermodynamic. Stable charges, structures and unlabelled values are HSE06's. A level at or just beyond an edge is of a localised state, and may lie inside the real gap, above all where HSE06's is too narrow. Another functional's values are for the same charges, from its own valence band, and may lie outside its own gap. They're left out where no such state was obtained in it, or its lowest isn't counted. A state isn't counted if a carrier has over 30% of its weight spread on the far half of the atoms, so shallow, hydrogen-like levels are missing, and such a donor or acceptor shows as charged across the gap. Nor is one in which the host breaks down at an extreme charge, by joining its anions with more holes than the parts bring or by further atoms leaving their sites, though most that have a milder charge's shape do count, as do most pairs with v_O at +2. Such states weren't searched in full. A state's energy is its cell's less the perfect cell's, with its electrons exchanged at the valence band's top and no reservoir for its atoms. Its nearest atoms are in Å from its middle. An atom's moment is the spin in its share of the cell, which can be a neighbour's dangling bond's. A small v is a vacancy.", "notes_with_values_in_HSE06_unless_they_name_another_method": [], "band_gap_eV": {"HSE06": 1.14, "r2SCAN": 0.77}, "binding_energies": {"at_fixed_charge": [{"reaction": "Ge_Si(0) + C_i(+1) → Ge_Si–C_i(+1)", "binding_eV": {"HSE06": 0.08, "r2SCAN": 0.08, "r2SCAN_in_the_large_cell": 0.08}}, {"reaction": "Ge_Si(0) + C_i(0) → Ge_Si–C_i(0)", "binding_eV": {"HSE06": 0.08, "r2SCAN": 0.08, "r2SCAN_in_the_large_cell": 0.08}}, {"reaction": "Ge_Si(0) + C_i(-1) → Ge_Si–C_i(-1)", "binding_eV": {"HSE06": 0.08, "r2SCAN": 0.07, "r2SCAN_in_the_large_cell": 0.07}}], "by_fermi_level_in_HSE06": [{"fermi_level": "the valence band's top", "reaction": "Ge_Si(0) + C_i(+1) → Ge_Si–C_i(+1)", "binding_eV": {"HSE06": 0.08}}, {"fermi_level": "mid-gap", "reaction": "Ge_Si(0) + C_i(0) → Ge_Si–C_i(0)", "binding_eV": {"HSE06": 0.08}}, {"fermi_level": "the conduction band's bottom", "reaction": "Ge_Si(0) + C_i(-1) → Ge_Si–C_i(-1)", "binding_eV": {"HSE06": 0.08}}], "between_neutral_defects_in_HSE06": {"binding_eV": {"HSE06": 0.08}, "with_their_carriers_in_the_crystal": []}}, "stable_charges_in_HSE06": [1, 0, -1], "charge_transition_levels": [{"transition": "(+1/0)", "above_valence_band_eV": {"HSE06": 0.33, "r2SCAN": 0.13, "r2SCAN_in_the_large_cell": 0.12}, "below_conduction_band_in_HSE06_eV": 0.82}, {"transition": "(0/-1)", "above_valence_band_eV": {"HSE06": 1.02, "r2SCAN": 0.71, "r2SCAN_in_the_large_cell": 0.7}, "below_conduction_band_in_HSE06_eV": 0.12}], "parts_alone": {"Ge_Si": {"stable_charges_in_HSE06": [0], "charge_transition_levels": []}, "C_i": {"stable_charges_in_HSE06": [1, 0, -1], "charge_transition_levels": [{"transition": "(+1/0)", "above_valence_band_eV": {"HSE06": 0.33, "r2SCAN": 0.13, "r2SCAN_in_the_large_cell": 0.12}, "below_conduction_band_in_HSE06_eV": 0.82}, {"transition": "(0/-1)", "above_valence_band_eV": {"HSE06": 1.01, "r2SCAN": 0.7, "r2SCAN_in_the_large_cell": 0.69}, "below_conduction_band_in_HSE06_eV": 0.13}]}}, "states": [{"method": "HSE06, with r²SCAN's change to the finer mesh in its energy", "charge": 2, "stable_for_fermi_levels_eV": null, "net_spin_μB": 0, "structure": "One C lies between the sites, with 3 Si at 1.77 to 1.83 Å. One Ge lies on a 4-fold site of Si, with 4 Si at 2.41 to 2.50 Å. Those two atoms are 3.81 Å apart.", "energy_eV": {"HSE06": -3906.56}, "of_which_Kumagai_Oba_correction_eV": 0.418}, {"method": "HSE06, with r²SCAN's change to the finer mesh in its energy", "charge": 1, "stable_for_fermi_levels_eV": [0.0, 0.33], "net_spin_μB": 1, "structure": "One C lies between the sites, with 3 Si at 1.76 to 1.85 Å. One Ge lies on a 4-fold site of Si, with 4 Si at 2.41 to 2.50 Å. Those two atoms are 3.81 Å apart. Its largest moments, in μB, are 0.57 on C.", "energy_eV": {"HSE06": -3907.075}, "of_which_Kumagai_Oba_correction_eV": 0.137, "nearest_atoms": ["C -1.30 1.30 -0.52", "Ge 1.30 -1.30 0.52", "Si -1.25 1.25 1.25", "Si -0.05 0.05 -1.09", "Si -2.55 2.54 -1.07", "Si 2.80 -0.04 1.91", "Si 0.04 -2.81 1.91", "Si 2.75 -2.75 -0.83", "Si -1.24 4.05 -2.29", "Si -4.05 1.24 -2.29"], "next_state_found": {"method": "HSE06, with r²SCAN's change to the finer mesh in its energy", "higher_by_eV": {"HSE06": 0.09}, "net_spin_μB": 1, "structure": "One C lies between the sites, with 3 Si at 1.76 to 1.85 Å. One Ge lies on a 4-fold site of Si, with 4 Si at 2.38 to 2.39 Å. Those two atoms are 3.31 Å apart. Its largest moments, in μB, are 0.56 on C."}}, {"method": "HSE06, with r²SCAN's change to the finer mesh in its energy", "charge": 0, "stable_for_fermi_levels_eV": [0.33, 1.02], "net_spin_μB": 0, "structure": "One C lies between the sites, with 3 Si at 1.73 to 1.81 Å. One Ge lies on a 4-fold site of Si, with 4 Si at 2.41 to 2.50 Å. Those two atoms are 3.79 Å apart.", "energy_eV": {"HSE06": -3906.748}, "of_which_Kumagai_Oba_correction_eV": 0, "nearest_atoms": ["C -1.29 1.29 -0.53", "Ge 1.29 -1.29 0.53", "Si -1.26 1.24 1.20", "Si -0.07 0.07 -1.07", "Si -2.51 2.51 -1.04", "Si 2.80 -0.05 1.94", "Si 0.05 -2.80 1.94", "Si 2.74 -2.75 -0.80", "Si -4.05 1.26 -2.25", "Si -1.26 4.05 -2.25", "Si -1.29 -1.51 -2.26", "Si 1.51 1.29 -2.26"], "next_state_found": {"method": "HSE06, with r²SCAN's change to the finer mesh in its energy", "higher_by_eV": {"HSE06": 0.1}, "net_spin_μB": 0, "structure": "One C lies between the sites, with 3 Si at 1.73 to 1.81 Å. One Ge lies on a 4-fold site of Si, with 4 Si at 2.36 to 2.40 Å. Those two atoms are 3.30 Å apart."}}, {"method": "HSE06, with r²SCAN's change to the finer mesh in its energy", "charge": -1, "stable_for_fermi_levels_eV": [1.02, 1.14], "net_spin_μB": 1, "structure": "One C lies between the sites, with 3 Si at 1.76 to 1.80 Å. One Ge lies on a 4-fold site of Si, with 4 Si at 2.41 to 2.47 Å. Those two atoms are 3.78 Å apart. Its largest moments, in μB, are 0.41 on Si.", "energy_eV": {"HSE06": -3905.727}, "of_which_Kumagai_Oba_correction_eV": 0.06, "nearest_atoms": ["C -1.29 1.29 -0.51", "Ge 1.29 -1.29 0.51", "Si -1.48 1.48 1.23", "Si -0.08 0.08 -1.04", "Si -2.49 2.50 -1.07", "Si 2.79 -0.05 1.93", "Si 0.05 -2.79 1.93", "Si 2.75 -2.74 -0.81", "Si -4.05 1.26 -2.27", "Si -1.28 -1.49 -2.26", "Si -1.26 4.06 -2.27", "Si 1.49 1.29 -2.25"], "next_state_found": {"method": "HSE06, with r²SCAN's change to the finer mesh in its energy", "higher_by_eV": {"HSE06": 0.1}, "net_spin_μB": 1, "structure": "One C lies between the sites, with 3 Si at 1.76 to 1.80 Å. One Ge lies on a 4-fold site of Si, with 4 Si at 2.36 to 2.39 Å. Those two atoms are 3.32 Å apart. Its largest moments, in μB, are 0.40 on Si."}}, {"method": "HSE06, with r²SCAN's change to the finer mesh in its energy", "charge": -2, "stable_for_fermi_levels_eV": null, "net_spin_μB": 0, "structure": "One C lies between the sites, with 3 Si at 1.78 to 1.80 Å. One Ge lies on a 4-fold site of Si, with 4 Si at 2.41 to 2.47 Å. Those two atoms are 3.80 Å apart. Of the host's other atoms, these have drawn apart: Si–Si from 2.36 to 3.18 Å.", "energy_eV": {"HSE06": -3904.319}, "of_which_Kumagai_Oba_correction_eV": 0.295}], "search": {"charges_tried": [-4, -3, -2, -1, 0, 1, 2, 3, 4], "r2SCAN_relaxations_in_the_small_cell": 568, "r2SCAN_relaxations_in_the_main_cell": 57, "HSE06_relaxations": 30}, "host_crystal": {"lattice": "relaxed in r²SCAN", "primitive_cell_Å": ["0.0000 2.7221 -2.7221", "-2.7221 -2.7221 0.0000", "0.0000 2.7221 2.7221"], "atoms_Å": ["Si -2.0415 0.6805 -2.0416", "Si -0.6805 2.0416 2.0416"], "static_permittivity_in_r2SCAN_xx_yy_zz": [11.7, 11.7, 11.7], "supercells": {"small": {"atoms": 64, "nearest_image_Å": 10.9}, "main": {"atoms": 216, "nearest_image_Å": 16.3, "matrix": [[-3, -6, -3], [-3, 0, 3], [-3, 0, -3]], "k_point": [0.23, -0.23, -0.25]}, "large": {"atoms": 512, "nearest_image_Å": 21.8}}}, "run_times": ["search of many r²SCAN relaxations, four at a time, in the small cell, 13 runs (64 to 65 atoms): 481 to 1,304 s each on 16 vCPUs (AMD EPYC).", "r²SCAN relaxation, in the main cell, 58 runs: 70 to 690 s each on 8 vCPUs (AMD EPYC, Intel Xeon).", "HSE06 band edges, in the primitive cell (2 atoms): 7 s on 32 vCPUs (AMD EPYC).", "r²SCAN band edges, in the primitive cell, 2 runs (2 atoms): 6 to 14 s each on 32 vCPUs (AMD EPYC).", "HSE06 relaxation, in the main cell, 31 runs: 7 to 41 s each on one H100.", "r²SCAN single point, in the main cell on 2×2×2 k-points, 33 runs: 86 to 386 s each on 16 vCPUs (AMD EPYC).", "r²SCAN single point, in the main cell, 15 runs: 48 to 194 s each on 8 vCPUs (AMD EPYC).", "r²SCAN relaxation, in the large cell: 113 s on 32 vCPUs (AMD EPYC).", "r²SCAN relaxation, in the large cell, 3 runs: 10 to 20 s each on one H100."]}